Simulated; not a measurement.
{"formula": "Rb2CrI6", "space_group": "Fm-3m", "property": "magnetic ground state among collinear orders", "method": {"name": "r²SCAN+U+rVV10 (U = 1 eV on Cr)", "program": "dft", "known_error": "On oxides and halides with a U in our tests, it told rightly whether a magnet has a net moment or is an antiferromagnet in 158 of 184, missed measured ordered moments by 0.3 μB on average, and gave an order to 10 of 11 that really have none. Its competing phases and elements may have used any of our builds. Put on one zero, their energies agreed within 0.13 meV per atom in nine of ten, but about one magnetic run in fifty ended in another state."}, "notes": ["The moments are spins alone, and a site's is that within a sphere whose radius is about 0.4 of its atom's shortest bond.", "The values with spin–orbit coupling rest on a further run, with no atom moved and the spins started along c. All the others leave it out."], "caution": "Some of these results are doubtful; see the notes after them.", "structure": {"cell": {"a": 11.159}, "sites": [["Rb", "8c", 0.25, 0.25, 0.25], ["Cr", "4a", 0, 0, 0], ["I", "24e", 0.2444, 0, 0]], "relaxed_in": "r²SCAN+U+rVV10 (U = 1 eV on Cr)", "starting_structure": "a calculated one from the Alexandria database"}, "values": {"magnetic_order": "antiferromagnetic", "kind_of_order_is_decided_in_this_method": true, "net_moment_μB_per_formula_unit": 0.0, "site_moments_μB": {"Cr": [3.14, -3.14], "I": [0.04, -0.04]}, "with_spin_orbit": {"sizes_of_spin_moments_μB": {"Cr": 3.16}}, "without_it_on_the_same_k_points": {"sizes_of_spin_moments_μB": {"Cr": 3.14}}, "list_of_orders": [{"order": "the ground state's order (spins opposed in half of the Cr–Cr pairs at 7.89 Å)", "energy_meV_per_magnetic_atom": -5.8}, {"order": "spins opposed in 2/3 of the Cr–Cr pairs at 7.89 Å", "energy_meV_per_magnetic_atom": -1.0}, {"order": "parallel spins", "energy_meV_per_magnetic_atom": 0}]}, "ground_state": {"method": "r²SCAN+U+rVV10", "program": "dft", "energy_above_hull_meV_per_atom": 42}, "notes_on_the_results": {"notes": ["By their coarse meshes of k-points, the list's energies can be several meV off.", "Spins are opposed in half of the Cr–Cr pairs at 7.89 Å and in all at 11.16 Å. The spins form alternating (111) layers, 6.4 Å apart. With its spins parallel, the net moment is 2.97 μB per formula unit, which counts the spin outside the spheres too.", "This is the lowest state found from seven collinear starts. The list's distances and energies, per Cr, are from rougher runs with fewer k-points, on the structure relaxed from parallel spins. With the full k-points, and relaxed only where that promised a gain, this state lies 6.0 meV per Cr below parallel spins. Relaxing this order promised next to no gain, so its structure is the one to which the parallel start relaxed.", "The electrons with a U may settle in several states, and this is the lowest that a search found in this cell.", "The crystal comes out as a metal with its U, which suits insulators: a U favours moments, and an order of charges or orbitals that would open a gap can be missed.", "Spin–orbit coupling takes the ground state's density of states at the Fermi level from 0.69 to 0.86 per eV per atom. So large a change may come from a sharp peak, and is then unreliable."]}}